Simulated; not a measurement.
{"fragment": "RuH(PF3)2", "formula": "RuP2HF6", "face": "Ru(0001)", "about": "Part of a network of reactions for the thermal atomic layer deposition of Ru on itself. The slab was cut from the crystal at rev-vdW-DF2's lattice (a = 2.711, c = 4.276 Å), and is 6.4 Å thick, with its lowest 50% of atoms held. In rev-vdW-DF2's tests of this slab with Cl, CO and an adatom, a finer k-mesh than the energies' moved an energy of adsorption by up to 0.01 eV (0.5%), a wider cell (where the site was the same) by 0.01 eV (0.6%), and more held layers by 0.07 eV (3.3%), where the percentages are of those energies' mean size.", "method": "Plane-wave PAW DFT. rev-vdW-DF2 made the structures and vibrations, from starts that learned potentials proposed, and r²SCAN+rVV10, optB88-vdW and RPBE are single points on those structures. optB88-vdW is close kin to rev-vdW-DF2, so their agreement shows little, and RPBE has no dispersion, so it binds large fragments too weakly. A star marks what is adsorbed. Each fragment is alone in its cell on a clean face, where a film that grows is crowded and rough. Energies are electronic, with no zero-point energy unless they say so. The slab is Ru64, with its lowest 32 atoms held, in a cell of 1.02 nm² by 25 Å, with a dipole correction. Its k-mesh is 2×2 shifted for structures and 3×3 shifted for energies, which are extrapolated from a Gaussian smearing of 0.2 eV. Each energy had a search for lower electronic states. rev-vdW-DF2's also tested for a magnet, and the other methods have spin only where it found one. Free molecules and solids were relaxed in rev-vdW-DF2 too, in cells and meshes of their own, and each method has one cutoff for them and the slab. Atoms count as bonded within 1.22 times the sum of their covalent radii plus 0.1 Å, and hollows of different stacking aren't told apart. Wavenumbers are with the slab held still, so by the reduced mass the stretch of a bond to one of its atoms is too low, by up to about half where that atom is much the lighter.", "search": "The learned potential PET-MAD relaxed 112 starts, which were made by docking it at random sites. It then tried 96 changes to the lowest. Another learned potential relaxed 144 more starts. DFT relaxed 7 of the proposed structures.", "known_errors": ["Against 9 binding energies of H, O and small molecules on Ru, Rh and Ir, derived from measurements, the mean absolute error was 0.33 eV (29% of the mean size) in rev-vdW-DF2, 0.49 (43%) in r²SCAN+rVV10, 0.33 (29%) in optB88-vdW and 0.29 (25%) in RPBE. In rev-vdW-DF2, all of them were too strong. RPBE's error is mostly that of NH₃ and two alkanes, which it binds too weakly or not at all. In rev-vdW-DF2, 7 differences between them of over 0.2 eV (0.61 on average) were 25% off, and 100% had the right sign. So rev-vdW-DF2 missed our pass mark (0.2 eV and 25%, with differences under 50% off and 85% right in sign). Trends between faces are barely tested. No measured case had a halogen, a precursor or a large ligand, or was on Mo or a compound.", "In all 26 whole reactions that were checked against tabulated enthalpies (of metal halides, carbonyls and RuO₄), all four methods put the way from the gaseous precursor to the film too far uphill, by a mean 1.6 to 1.9 eV a molecule (47% to 57% of the mean size). Their spread doesn't show this error, and how it's shared among the steps is unknown.", "A random 75 early fragments were searched again, about three times as hard and from another seed. In rev-vdW-DF2 that found a state over 0.1 eV lower (3% of a mean formation energy) in 6 of them, by at most 0.8 eV. The larger ones among them had had about 50 to 65 starts on PET-MAD, where later ones have 112."], "first_starts_that_became_something_else_on_PET-MAD": {"Ru(PF3)2* + H*": 20, "RuH(PF2)(PF3)* + F*": 13, "RuH(PF2)F(PF3)*": 13, "Ru(PF2)(PF3)* + F* + H*": 6, "others": 13}, "formation_energy_eV": {"reaction": "Ru(solid) + 6 HF(g) + 2 PH3(g) → RuH(PF3)2* + 5.5 H2(g)", "rev-vdW-DF2": -4.98, "r²SCAN+rVV10": -5.87, "optB88-vdW": -5.29, "RPBE": -2.97, "range": "2.90 eV, 61% of their mean size (0.89 eV without RPBE)", "signs": "agree"}, "in_rev-vdW-DF2": {"bonded": "Ru to 3 Ru; P to 1 Ru; H to 2 Ru", "bonds_to_the_slab_Å": {"Ru1–Ru(s)": [2.38, 2.44, 2.75], "P3–Ru(s)": [2.19], "H10–Ru(s)": [1.85, 1.99]}, "own_bonds_Å": {"F2–P3": 1.58, "P3–F4": 1.58, "P3–F5": 1.63, "Ru1–P7": 2.21, "F6–P7": 1.58, "P7–F8": 1.59, "P7–F9": 1.58, "Ru1–H10": 2.0}, "bader_charge_e": -0.34, "bader_charges_e": {"Ru1": 0.12, "F2": -0.8, "P3": 2.27, "F4": -0.8, "F5": -0.8, "F6": -0.81, "P7": 2.33, "F8": -0.79, "F9": -0.81}, "work_function_eV": {"clean": 5.3, "with_it": 5.42}, "d_band_centre_of_the_bonded_atoms_when_clean_eV": -1.46, "largest_move_of_a_slab_atom_Å": 0.18, "wavenumbers_cm-1": "18 25 31 39 50 62 76 88 140 180 187 196 199 210 243 333 341 346 349 394 476 490 671 753 788 800 803 812 818 1084", "poses_and_their_eV_above_it_on_the_structures_mesh": [["Ru to 3 Ru; P to 1 Ru; H to 2 Ru", 0.0], ["Ru to 3 Ru", 0.12], ["Ru to 3 Ru; H to 3 Ru", 0.14], ["Ru to 3 Ru; H to 1 Ru", 0.15], ["Ru to 3 Ru; P to 1 Ru; F to 1 Ru; H to 1 Ru", 0.15]], "structure_Å": "Ru1 0.00 0.00 1.89; F2 1.40 -4.32 3.09; P3 0.34 -3.45 2.31; F4 -0.94 -3.94 3.10; F5 0.56 -2.11 3.22; F6 -2.10 2.20 3.27; P7 -1.59 0.70 3.26; F8 -1.26 0.59 4.81; F9 -3.01 0.00 3.31; H10 1.82 0.46 1.21; Ru(s) -1.13 -1.00 0.05; Ru(s) 1.79 -0.98 0.05; Ru(s) 0.33 1.58 0.06; Ru(s) 0.35 -3.31 0.12; Ru(s) 3.08 1.42 0.02"}, "doubts": ["Some of these results are doubtful; see the notes after them."], "notes_on_the_results": {"doubts": ["It has a ligand that touches its Ru only by another atom than the usual P, which is 3.49 Å away.", "It is 0.12 eV higher in rev-vdW-DF2 in the lowest pose found with no bond past the usual limit.", "In DFT 1 of its 7 starts didn't stay whole, and the lowest of those became RuH(PF3)* + PF3*, so this minimum may be a high and short-lived one, whose energy is no guide to how strongly the face binds it."]}, "run_times": ["a search for a fragment's poses with the learned potential PET-MAD (74 atoms): 938 s on 16 vCPUs (AMD EPYC).", "relaxations with a learned potential, and not DFT (74 atoms): 25 s on one shared H100.", "rev-vdW-DF2 relaxation of a slab, 8 runs (64 to 74 atoms): 29 to 859 s each on 16 vCPUs (AMD EPYC, Intel Xeon).", "rev-vdW-DF2 single point on a slab, with a search for lower electronic states, 3 runs (64 to 74 atoms): 18 to 1,174 s each on 16 vCPUs (AMD EPYC, Intel Xeon).", "r²SCAN+rVV10 single point on a slab, with a search for lower electronic states, 2 runs (64 to 74 atoms): 115 to 148 s each on 16 vCPUs (AMD EPYC).", "optB88-vdW single point on a slab, with a search for lower electronic states, 2 runs (64 to 74 atoms): 35 to 49 s each on 16 vCPUs (AMD EPYC).", "RPBE single point on a slab, with a search for lower electronic states, 2 runs (64 to 74 atoms): 31 to 67 s each on 16 vCPUs (AMD EPYC).", "rev-vdW-DF2 force constants of an adsorbate by finite differences in the DFT code, 2 runs (74 atoms): 473 to 1,083 s each on 16 vCPUs (AMD EPYC, Intel Xeon)."]}